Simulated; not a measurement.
{"formula": "LaInSe2", "space_group": "Amm2", "property": "Seebeck coefficient against doping and temperature", "of": {"carriers": "holes"}, "method": {"name": "Boltzmann equation at a constant relaxation time, on r²SCAN's bands with spin–orbit coupling and without rVV10", "program": "The DFT code and BoltzTraP2 26.3.1", "known_error": "In our tests on 18 doped crystals with gaps under 1 eV in r²SCAN, it missed 76 measured coefficients by 24 μV/K in the median, and nine in ten by under 100."}, "notes": ["BoltzTraP2 interpolated the bands from 427 k-points that symmetry leaves distinct, and misses further points near the edges by about 1 meV.", "The undoped values hang on the gap, and the coefficient above all on the assumption that electrons and holes have the same relaxation time.", "Each mass is that of one parabolic band with as many holes and the same conductivity or Seebeck coefficient. Those are of the holes alone, and count the undoped crystal's own among them.", "The values without an axis are for grains of all orientations side by side.", "While one sign of carrier conducts, the coefficient depends on how the relaxation time changes with energy, and not on its length. The second set of values has scattering in proportion to the density of states, which in doped crystals missed measurements by more, nearly always falling short, and sometimes had the wrong sign.", "Doping only moves the Fermi level in the static crystal's bands, which is crude at 10²¹ per cm³. Phonon drag and polarons are left out, and whether the crystal can be so doped or so heated isn't calculated."], "caution": "Some of these results are doubtful; see the notes after them.", "structure": {"cell": {"a": 4.424, "b": 4.167, "c": 11.365}, "sites": [["La", "2a", 0, 0, 0], ["In", "2b", 0.5, 0, 0.2112], ["Se", "2a", 0, 0, 0.7139], ["Se", "2b", 0.5, 0, 0.4428]], "relaxed_in": "r²SCAN+rVV10", "starting_structure": "a calculated one from the Alexandria database"}, "values": {"net_doping_per_cm3": [1e+18, 1e+19, 1e+20, 1e+21], "seebeck_coefficient_microvolt_per_K": {"300 K": [305, 205, 71, null], "600 K": [74, 175, 133, null], "900 K": [64, 100, 169, null]}, "seebeck_coefficient_with_scattering_by_density_of_states_microvolt_per_K": {"300 K": [319, 160, 35, null], "600 K": [191, 190, 77, null], "900 K": [144, 148, 108, null]}, "seebeck_coefficient_by_axis_microvolt_per_K": {"a": {"300 K": [319, 204, 67, null], "600 K": [93, 181, 124, null], "900 K": [69, 103, 162, null]}, "b": {"300 K": [272, 211, 81, null], "600 K": [21, 154, 149, null], "900 K": [36, 78, 180, null]}, "c": {"300 K": [336, 194, 59, null], "600 K": [222, 227, 113, null], "900 K": [203, 206, 156, null]}}, "conductivity_over_relaxation_time_1e18_per_ohm_m_s": {"300 K": [0.09, 0.73, 7.3, null], "600 K": [0.86, 1.2, 7.3, null], "900 K": [2.7, 2.9, 7.5, null]}, "conductivity_over_relaxation_time_by_axis_1e18_per_ohm_m_s": {"a": {"300 K": [0.14, 1.2, 11, null], "600 K": [1.3, 1.8, 11, null], "900 K": [4.0, 4.3, 11, null]}, "b": {"300 K": [0.094, 0.75, 8.5, null], "600 K": [1.1, 1.4, 8.9, null], "900 K": [3.7, 3.8, 9.6, null]}, "c": {"300 K": [0.033, 0.27, 2.2, null], "600 K": [0.22, 0.34, 2.1, null], "900 K": [0.59, 0.67, 2.0, null]}}, "undoped_seebeck_coefficient_microvolt_per_K": {"300 K": 61, "600 K": 56, "900 K": 59}, "undoped_seebeck_coefficient_with_scattering_by_density_of_states_microvolt_per_K": {"300 K": 308, "600 K": 188, "900 K": 143}, "undoped_seebeck_coefficient_by_axis_microvolt_per_K": {"a": {"300 K": 114, "600 K": 77, "900 K": 65}, "b": {"300 K": -47, "600 K": 1, "900 K": 31}, "c": {"300 K": 241, "600 K": 218, "900 K": 203}}, "undoped_conductivity_over_relaxation_time_1e18_per_ohm_m_s": {"300 K": 0.05, "600 K": 0.84, "900 K": 2.7}, "undoped_conductivity_over_relaxation_time_by_axis_1e18_per_ohm_m_s": {"a": {"300 K": 0.074, "600 K": 1.2, "900 K": 4.0}, "b": {"300 K": 0.06, "600 K": 1.1, "900 K": 3.6}, "c": {"300 K": 0.015, "600 K": 0.21, "900 K": 0.58}}, "undoped_carriers_of_each_sign_per_cm3": {"300 K": 4.3e+17, "600 K": 7.4e+18, "900 K": 2.5e+19}, "fermi_level_below_the_valence_band_top_eV": {"300 K": [-0.05, 0.02, 0.16, null], "600 K": [-0.05, -0.02, 0.14, null], "900 K": [-0.03, -0.02, 0.11, null]}, "conductivity_mass_in_electron_masses": {"300 K": [0.39, 0.39, 0.38, null], "600 K": [0.39, 0.39, 0.39, null], "900 K": [0.39, 0.39, 0.4, null]}, "seebeck_mass_in_electron_masses": {"300 K": [0.47, 0.47, 0.53, null], "600 K": [0.51, 0.51, 0.56, null], "900 K": [0.57, 0.57, 0.61, null]}, "highest_power_factor_over_relaxation_time_1e10_W_per_m_K2_s": {"300 K": 5.1, "600 K": 19, "900 K": 39}, "doping_at_that_power_factor_per_cm3": {"300 K": 8e+20, "600 K": 9e+20, "900 K": 9e+20}, "seebeck_coefficient_at_that_power_factor_microvolt_per_K": {"300 K": 31, "600 K": 59, "900 K": 83}, "with_a_coefficient_of_at_least_100_microvolt_per_K": {"highest_power_factor_over_relaxation_time_1e10_W_per_m_K2_s": {"300 K": 3.7, "600 K": 14, "900 K": 34}, "doping_at_that_power_factor_per_cm3": {"300 K": 5e+19, "600 K": 2e+20, "900 K": 5e+20}, "seebeck_coefficient_at_that_power_factor_microvolt_per_K": {"300 K": 104, "600 K": 101, "900 K": 101}}, "gap_of_these_bands_eV": 0.19}, "ground_state": {"method": "r²SCAN+rVV10", "program": "dft", "energy_above_hull_meV_per_atom": 22, "magnetic_order": "none"}, "notes_on_the_results": {"notes": ["The undoped crystal's own electrons and holes change the coefficient by 10 μV/K or more up to 10¹⁸ per cm³ at 300 K, up to 10¹⁹ at 600 K and up to 10²⁰ at 900 K, and the second set's often at heavier doping and lower temperature too. Those values hang on the gap, and on giving electrons and holes the same relaxation time. r²SCAN usually makes a gap too narrow. HSE06 gives these bands a gap of 0.32 eV.", "The bands have a gap of 0.19 eV, against a gap of 0.19 eV without spin–orbit coupling. r²SCAN puts empty f bands too low and filled ones too high, so these results would be unreliable if the narrow f bands of La lay near a band edge, which this calculation doesn't tell.", "Within 0.3 eV of their top, the valence bands have maxima at the zone-boundary point k = (0.5, 0, 1) (one valley). Here k is in the reciprocal axes of the conventional cell. Valleys with a barrier of under 15 meV between them count as one.", "A null Seebeck coefficient at one doping is where the Fermi level would lie over 0.5 eV beyond the gap, which wasn't calculated.", "The highest power factor is sought among the dopings of 10¹⁷ to 10²¹ per cm³ that give the coefficient the carriers' own sign, and leave the Fermi level within 0.5 eV of the gap. At 300, 600 and 900 K it is still rising at one of those limits. At 300, 600 and 900 K its coefficient is under 100 μV/K in size, so the carriers' own conduction of heat would leave a poor thermoelectric.", "The remaining notes are on the crystal's structure and ground state.", "In r²SCAN+rVV10, a gap as narrow as this crystal's is often half the real one, or less."]}, "run_times": {"this_property": ["r²SCAN single point, 2 runs (4 atoms): 7 s (100 k-points) and 12 s (420 k-points) on 4 vCPUs (AMD EPYC).", "r²SCAN single point with band energies, 3 runs (4 atoms, 200 k-points): from 8 s (bands at 14 k-points) to 17 s (bands at 216 k-points) on 4 vCPUs (AMD EPYC), summing to 36 s.", "r²SCAN+SOC single point with band energies, 3 runs (4 atoms, 200 k-points): from 7 s (bands at 80 k-points) to 32 s (bands at 217 k-points) on 16 vCPUs, summing to 62 s.", "r²SCAN+SOC single point with band energies (4 atoms, 200 k-points, bands at 19 k-points): 32 s on 4 vCPUs (Intel Xeon).", "BoltzTraP2, band interpolation and Boltzmann transport (4 atoms, 6 bands, 427 irreducible k-points): 35 s on 4 vCPUs (AMD EPYC).", "BoltzTraP2, band interpolation and search for valleys (4 atoms, 6 bands, 427 irreducible k-points): 25 s on 4 vCPUs (AMD EPYC).", "Together these used 26 vCPU-minutes."]}}